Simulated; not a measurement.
{"formula": "Ag0.233Cu0.767GaO2", "space_group": "R-3m", "property": "random alloy", "of": {"alloy": "Ag1-xCuxGaO2", "x": 0.767}, "method": {"name": "r²SCAN on a special quasirandom cell of 120 atoms, at 0 K and without the entropy of mixing; the gap is HSE06's without spin–orbit coupling, self-consistent on one k-point, plus what a dense mesh adds in the end members, and with degenerate band edges averaged", "program": "The DFT code, and icet 4.0 for the arrangement", "known_error": "In our tests on 80 compounds of Cu or Ag, HSE06 missed the measured gap by 0.35 eV on average, and was usually too narrow; in 15 alloys, mostly of tetrahedral semiconductors, its bowing was 0.2 eV off on average."}, "notes": ["The distances are means over each shared site's 2 nearest atoms.", "The formation energy is relative to fcc Ag, fcc Cu, α-Ga and O₂ molecules.", "r²SCAN binds monovalent Cu in oxides too weakly against divalent Cu and the metal, by about 0.1 eV for each Cu atom in our test against measurement. So it makes Cu₂O unstable against CuO and Cu, though the real one is stable.", "Coordinates of k are in the reciprocal axes of the conventional cell."], "structure": {"cell": {"a": 2.969, "c": 17.499}, "sites": [[{"Ag": 0.233, "Cu": 0.767}, "3a", 0, 0, 0], ["Ga", "3b", 0, 0, 0.5], ["O", "6c", 0, 0, 0.1091]], "relaxed_in": "r²SCAN", "starting_structure": "one between the relaxed AgGaO2 and CuGaO2, both begun in the structure of AgGaO2, which is a calculated one from the Open Quantum Materials Database"}, "values": {"band_gap_eV": 2.28, "band_gap_with_spin_orbit_eV": 2.27, "gap_type": "indirect", "valence_top_at": "near k = (0.27, 0.33, 1.48)", "conduction_bottom_at": "Γ", "least_direct_gap_at_the_points_calculated_eV": 3.62, "bowing_at_this_x_eV": 0.48, "end_members_gaps_in_this_structure_eV": {"AgGaO2": 2.02, "CuGaO2": 2.45}, "mixing_energy_meV_per_atom": 10.3, "interaction_parameter_eV_per_shared_site": 0.23, "formation_energy_eV_per_atom": -1.479, "density_g_per_cm3": 6.55, "volume_Å3_per_atom": 11.14, "volume_above_vegards_law_percent": 0.0, "mean_nearest_neighbour_distances_Å": {"Ag–O": 2.04, "Cu–O": 1.87}}, "ground_state": {"method": "r²SCAN", "program": "dft", "energy_above_hull_meV_per_atom": 25}, "notes_on_the_results": {"notes": ["The bowing is of the gap from near k = (0.27, 0.33, 1.48) to Γ, which is 2.10 eV in AgGaO2 and 2.45 in CuGaO2.", "Among measured and predicted phases the hull is of CuGaO2 (R-3m), Ga2O3 (C2/m), CuO (C2/c) and Ag, and lies 15 meV per atom below the end members in this structure, from which the mixing energy is taken.", "The structure is the supercell's average, in AgGaO2's symmetry, and the atoms lie up to 0.17 Å from its sites. A learned potential took the relaxation's first steps, and DFT finished it."]}, "run_times": {"this_property": ["r²SCAN single point, 6 runs: from 3 s (4 atoms, 200 k-points, light settings) to 6 s (4 atoms, 240 k-points) on 4 vCPUs, summing to 28 s.", "r²SCAN relaxation (4 atoms, 256 k-points, 6 steps): 5 s on 4 vCPUs (Intel Xeon 6975P-C).", "r²SCAN single point with band energies, 2 runs (4 atoms, 256 k-points): 6 s (bands at 150 k-points) and 6 s (bands at 21 k-points) on 4 vCPUs (AMD EPYC).", "The learned potential PET-MAD, first guess at the structure, which DFT may not use (4 atoms): 11 s on 4 vCPUs (AMD EPYC).", "r²SCAN single point, 3 runs (4 atoms): from 3 s (240 k-points) to 4 s (1,323 k-points) on 4 vCPUs (AMD EPYC), summing to 11 s.", "r²SCAN relaxation (4 atoms, 256 k-points, 5 steps): 5 s on 4 vCPUs (AMD EPYC).", "r²SCAN relaxation (120 atoms, 2×2×2 k-mesh, 4 steps): 47 s on 16 vCPUs (AMD EPYC).", "r²SCAN single point with band energies, 4 runs (4 atoms): from 2 s (30 k-points, bands at 4 k-points) to 3 s (256 k-points, bands at 25 k-points) on 4 vCPUs (AMD EPYC), summing to 10 s.", "r²SCAN single point with band energies (120 atoms, 1 k-point, bands at 16 k-points): 2.2 min on 16 vCPUs (Intel Xeon).", "The learned potential PET-MAD, relaxations of the shaken end members, with the choice of their supercell (120 atoms): 56 s on 4 vCPUs (AMD EPYC).", "HSE06 single point with band energies, 4 runs (4 atoms, bands at 4 k-points): from 6 s to 12 s (both of those: 30 k-points) on 16 vCPUs, summing to 39 s.", "icet and the learned potential PET-MAD, search for a special quasirandom structure, and its relaxation to start DFT from (120 atoms): 38 s on 4 vCPUs (AMD EPYC).", "r²SCAN+SOC single point with band energies, 2 runs (4 atoms, 30 k-points, bands at 4 k-points): 3 s each on 4 vCPUs (AMD EPYC).", "HSE06 single point with unfolded bands (120 atoms, 1 k-point, bands at 4 k-points): 46 min on 16 vCPUs (AMD EPYC).", "Together these used 13 vCPU-hours.", "Its runs, timed or not, include those on its pure end members."]}}